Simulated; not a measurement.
{"formula": "Pd4Sn", "space_group": "Fdd2", "property": "Bader charges", "method": {"name": "r²SCAN, with Bader's analysis of the density", "program": "our DFT code", "known_error": "In our tests on over 100 crystals, our DFT code's and VASP's mean charges of an element differed by 0.01 e in the median, and by about 0.3 e at most, in perchlorates, where our DFT code's match a calculation with all the electrons."}, "notes": ["Sites are numbered by element in the order of the structure's list, and are given only where an element's atoms differ by 0.05 e or more.", "A Bader charge is not an oxidation state: in a salt it's usually smaller, and in an alloy it also counts how the atoms share the space.", "Our own script averages the atoms' charges, and gives any maximum of the density on a bond between two like atoms of a non-metal or metalloid to those atoms.", "Electrons between the atoms, as in an electride, count as an atom's unless the density has a maximum there.", "The values leave out spin–orbit coupling."], "values": {"mean_charges_e": {"Pd": -0.22, "Sn": 0.86}, "charges_of_unlike_sites_e": {"Pd1": -0.25, "Pd2": -0.18}, "mean_basin_volumes_Å3": {"Pd": 16.1, "Sn": 15.6}}, "structure": {"cell": {"a": 9.635, "b": 13.622, "c": 4.88}, "sites": [["Pd", "16b", 0.0235, 0.1984, 0], ["Pd", "16b", 0.0305, 0.0989, 0.5138], ["Sn", "8a", 0, 0, 0.0339]], "relaxed_in": "r²SCAN", "starting_structure": "a calculated one from the Alexandria database"}, "ground_state": {"method": "r²SCAN", "program": "our DFT code", "energy_above_hull_meV_per_atom": 57, "magnetic_order": "none"}, "run_times": {"this_property": ["Our DFT code, r²SCAN single point with Bader charges (10 atoms, 500 k-points): 33 s on 4 vCPUs (AMD EPYC)."]}}